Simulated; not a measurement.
{"formula": "Sc4AuC2As", "space_group": "P-6m2", "property": "optical response and colour of a metal", "method": {"name": "r²SCAN", "program": "dft", "known_error": "In our tests on 21 metals, its reflectance near 633 nm missed the measured one by 4 percentage points in the median, but by 19 to 28 in copper, TiN and AuAl₂, and in an earlier test by 38 in VN."}, "notes": ["The spectrum is that of independent particles, without local fields or spin–orbit coupling. The free electrons' damping isn't calculated, but taken as 0.1 eV. The transitions between bands are smeared by 0.1 eV, and their lifetimes, which would smooth peaks and dips, are left out.", "A reflectance is a flat surface's at normal incidence, and the colour is that of its mirror reflection in daylight. They and ε are means over polarisations. The film is free-standing and has that mean ε, and the sunlight is AM1.5G. The sphere is far smaller than the wavelength, and a value for a range is a mean over photon energy.", "These are the figures of the magnetic order that is given, and can change much with that order. The plasma energy and colour can be far off if the moments are false.", "The lowest plasmon is taken as the first energy at which ε₁ rises through zero with an ε₂ under 2, or under 5 if that zero is sharp. The strongest peak of energy loss can lie far higher. Over 8 eV ε₁ often grazes zero, so the plasmon can be many eV wide, and another zero could have counted. Its energy hasn't been tested against measurement."], "caution": "The crystal's structure or ground state is in some doubt; see the notes after the results.", "structure": {"cell": {"a": 3.432, "c": 12.994}, "sites": [["Sc", "2g", 0, 0, 0.352], ["Sc", "2h", "1/3", "2/3", 0.1653], ["Au", "1a", 0, 0, 0], ["C", "2i", "2/3", "1/3", 0.252], ["As", "1d", "1/3", "2/3", 0.5]], "relaxed_in": "r²SCAN", "starting_structure": "a calculated one from the Open Quantum Materials Database"}, "values": {"unscreened_plasma_energy_of_free_electrons_eV": 3.52, "least_unscreened_plasma_energy_over_polarisations_eV": 0.49, "polarisation_of_plasmon_and_onset": "across c", "lowest_plasmon_eV": 12.67, "interband_onset_eV": null, "reflectance_percent": {"450 nm": 55, "550 nm": 55, "633 nm": 49, "650 nm": 48}, "permittivity_at_633_nm": {"ε1": 14, "ε2": 21}, "interband_ε2": {"0.5 eV": 17, "0.75 eV": 14, "1 eV": 12, "1.25 eV": 8.4, "1.5 eV": 5.5, "2 eV": 22, "3 eV": 9.7, "5 eV": 7.3}, "colour_CIELAB": {"L*": 78, "a*": -4, "b*": -1, "C*": 4}, "sunlight_absorbed_by_an_opaque_piece_percent": 50, "daylight_through_a_10_nm_film_percent": 19, "width_of_hyperbolic_range_eV": 0.46, "absorption_of_a_small_sphere_in_water_um2_per_um3": {"400 to 700 nm": 15, "700 to 1350 nm": 7.0}, "mean_interband_ε2_from_800_to_2500_nm": 11}, "ground_state": {"method": "r²SCAN", "program": "dft", "energy_above_hull_meV_per_atom": 83, "magnetic_order": "ferromagnetic", "kind_of_order_is_decided_in_this_method": false}, "notes_on_the_results": {"notes": ["The free electrons' plasma energy is 3.52 eV (4.3 across c and 0.5 along c). The plasmon is given for light polarised across c, where the crystal conducts best. That polarisation's ε₁ first rises through zero at 1.41 eV, but with an ε₂ of 6.6 that is too damped to count as a plasmon. The lowest zero that is sharp, or has little loss, is the plasmon at 12.67 eV.", "Up to 8 eV, the mean ε₂ of the transitions between bands has local peaks of 24 at 2.2 eV and 8.6 at 5.5 eV. For light polarised across c, the ε₂ of the transitions between bands is already over 1 at 0.3 eV, the lowest energy that is looked at, so no onset is given. A clear window, in which it stays under 1 just above the plasmon, is looked for only where the plasmon lies under 5 eV.", "At 633 nm, depending on the polarisation, it reflects 47% across c and 54% along c, a contrast of 7 points.", "Between 0.5 and 5 eV, a small sphere of it in water absorbs with its most prominent peak at 4.76 eV, where its cross-section for each volume is 52 μm² per μm³ and ε is 0.50 + 6.2i for the polarisation that absorbs most. The sphere's plasmon needs ε₁ near −3.5 and a small ε₂.", "From 0.3 eV, the lowest energy that is looked at, to 0.76 eV the crystal is hyperbolic: ε₁ is negative for one polarisation and positive for another, and in both larger in size than ε₂. The loss matters least at 0.51 eV, where ε is −54 + 34i across c and 17 + 11i along c. Its upper end is set by the negative ε₁, and just beyond it ε is −20 + 21i across c.", "The remaining notes are on the crystal's structure and ground state.", "DFT often gives a metal weak moments that the real one lacks, so this one's may not be real."]}, "run_times": {"this_property": ["r²SCAN single point with independent-particle optics (8 atoms, 784 k-points, 105 bands, k·p interpolation between the k-points, spin-polarised): 2.4 min on 4 vCPUs (AMD EPYC)."]}}